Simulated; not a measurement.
{"formula": "Bi6OsO12", "space_group": "R-3", "property": "band gap", "method": {"name": "HSE06, without phonons or spin–orbit coupling", "program": "dft", "known_error": "In our one test on a magnet of a 4d or 5d metal HSE06's gap was about 2 eV wider than the measured one, and in 44 magnetic insulators of 3d metals it missed by 0.7 eV on average."}, "notes": ["Whether the gap is direct is judged in the zone of the magnetic cell, which is twice as large as the crystal's primitive cell and folds its bands.", "Spin–orbit coupling, which is left out, may narrow or close this gap.", "In our tests on 266 insulators with bismuth, it took 0.45 eV off the gap in the median, and up to 1.7.", "HSE06 with spin–orbit coupling isn't set up here for magnets.", "An atomic sphere holds only a third to three quarters of a 4d or 5d ion's spin.", "The remaining notes are on the crystal's structure and ground state.", "Without a U, r²SCAN can turn an insulating oxide or halide with moments into a metal.", "The magnetic orders were compared without spin–orbit coupling, which is strong on Os, and can change which is lowest.", "r²SCAN can give a metal moments that are too large, or that the real one lacks, and can choose the wrong order."], "caution": "Some of these results are doubtful; see the notes after them.", "values": {"band_gap_eV": 0.72, "gap_type": "indirect", "least_direct_gap_eV": 1.06, "band_gap_with_spin_orbit_eV": null, "sizes_of_the_largest_moments_within_atomic_spheres_μB": {"Os": 0.89}}, "structure": {"cell": {"a": 10.372, "c": 9.328}, "sites": [["Bi", "18f", 0.0478, 0.2405, 0.6589], ["Os", "3a", 0, 0, 0], ["O", "18f", 0.0397, 0.2018, 0.3876], ["O", "18f", 0.0444, 0.1727, 0.8857]], "relaxed_in": "r²SCAN", "starting_structure": "a calculated one from the Alexandria database"}, "ground_state": {"method": "r²SCAN", "program": "dft", "energy_above_hull_meV_per_atom": 9, "band_gap_eV": 0.0, "band_gap_with_spin_orbit_eV": 0.0, "magnetic_order": "antiferromagnetic"}, "notes_on_the_results": {"notes": ["HSE06 can hold up moments and open a false gap in a compound of a 4d or 5d metal that is really a metal, as many ruthenates and molybdates are.", "The structure was relaxed as a metal's, since r²SCAN leaves it no gap.", "The remaining notes are on the crystal's structure and ground state.", "In its magnetic order, a distortion strains the crystal by up to 1.5% and shifts atoms by up to 0.10 Å, which is averaged out in the structure that is given.", "The ground state's Fermi level lies about 0.6 eV above a gap of about 0.5 eV, with 4 electrons between them for every 38 atoms."]}, "run_times": {"this_property": ["HSE06 single point with band energies, 3 runs (38 atoms, 24 k-points, spin-polarised): from 1.9 min (bands at 6 k-points) to 5.2 min (bands at 7 k-points) on 32 vCPUs, summing to 9.3 min.", "PBEsol+U single point, 6 runs (38 atoms, 9 k-points, spin-polarised): 13 to 28 s each on 4 vCPUs, summing to 1.8 min.", "PBEsol+U search for the lowest filling of the orbitals (38 atoms, 9 k-points, spin-polarised, light settings): 21 min on 4 vCPUs (AMD EPYC 7R43).", "Together these used 6.5 vCPU-hours."]}}